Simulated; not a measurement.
{"formula": "TiCoRhCu", "space_group": "Pmmm", "property": "plasma frequency and Fermi velocity", "method": {"name": "r²SCAN", "program": "The DFT code and BoltzTraP2 26.3.1", "known_error": "In our tests on 28 metals, its plasma frequencies missed the measured ones by 13% in the median and were mostly too high, most of all in the magnets Fe and FeSn, at 1.7 and 2.6 times the measured."}, "notes": ["BoltzTraP2 interpolated the bands from 595 irreducible k-points. The sums over the Fermi surface are at 300 K, without spin–orbit coupling. The plasma frequency is Drude's, unscreened. All electrons are taken to have one mean free path λ, which isn't calculated. Correlations that make electrons heavier are left out.", "These are the figures of the magnetic order that is given, and can change much with that order.", "The remaining notes are on the crystal's structure and ground state.", "r²SCAN puts the magnetic metals Cr, Fe and Co too low in energy beside many of their compounds, so one that has been made can seem unstable, most of all where that element is among its competing phases.", "r²SCAN can give a metal moments that are too large, or that the real one lacks, and can choose the wrong order."], "structure": {"cell": {"a": 3.51, "b": 3.775, "c": 3.833}, "sites": [["Ti", "1a", 0, 0, 0], ["Co", "1d", 0.5, 0, 0.5], ["Rh", "1f", 0.5, 0.5, 0], ["Cu", "1g", 0, 0.5, 0.5]], "relaxed_in": "r²SCAN", "starting_structure": "a calculated one from the Alexandria database"}, "values": {"plasma_frequency_eV": 3.72, "rms_fermi_velocity_1e5_m_per_s": 4.34, "resistivity_times_mean_free_path_1e-16_ohm_m2": 16.6, "lowest_plasma_frequency_eV": 2.89, "highest_plasma_frequency_eV": 4.2, "resistivity_times_mean_free_path_along_best_axis_1e-16_ohm_m2": 12.8, "resistivity_times_mean_free_path_along_worst_axis_1e-16_ohm_m2": 32.0, "spin_polarisation_of_current_percent": -50}, "ground_state": {"method": "r²SCAN", "program": "dft", "energy_above_hull_meV_per_atom": 63, "magnetic_order": "ferromagnetic"}, "notes_on_the_results": {"notes": ["The plasma frequency is 4.20 eV along b, 3.96 along c and 2.89 along a, with a root mean square of 3.72.", "The resistivity times λ is 12.8 × 10⁻¹⁶ Ω m² along b, 14.1 along c and 32.0 along a, with a harmonic mean of 16.6.", "The mean plasma frequency is 1.87 eV for the majority spin and 3.22 eV for the minority spin, which add in squares. In these sums the two spins have 0.03 and 0.33 states per eV and atom, with root-mean-square velocities of 7.36 and 3.94 × 10⁵ m/s. With one relaxation time, the current's spin polarisation is 50%, in favour of the minority spin."]}, "run_times": {"this_property": ["r²SCAN single point with band energies, 3 runs (4 atoms, 4,200 k-points, spin-polarised): from 16 s (bands at 244 k-points) to 21 s (bands at 595 k-points) on 16 vCPUs (AMD EPYC), summing to 56 s.", "BoltzTraP2, band interpolation and Boltzmann transport, 2 runs (4 atoms, 12 bands): 12 s (244 irreducible k-points) and 12 s (595 irreducible k-points) on 4 vCPUs (Intel Xeon).", "Together these used 17 vCPU-minutes."]}}